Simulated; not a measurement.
{"fragment": "SiH2", "formula": "SiH2", "face": "W(110)", "about": "Part of a network of reactions for the thermal atomic layer deposition of W on itself. The slab was cut from the crystal at rev-vdW-DF2's lattice (a = 3.172 Å), and is 6.7 Å thick, with its lowest 50% of atoms held. In rev-vdW-DF2's tests of this slab with Cl, CO and an adatom, a finer k-mesh than the energies' moved an energy of adsorption by up to 0.04 eV (2.1%), a wider cell (where the site was the same) by 0.010 eV (0.5%), and more held layers by 0.02 eV (0.8%), where the percentages are of those energies' mean size.", "method": "Plane-wave PAW DFT. rev-vdW-DF2 made the structures and vibrations, from starts that learned potentials proposed, and r²SCAN+rVV10, optB88-vdW and RPBE are single points on those structures. optB88-vdW is close kin to rev-vdW-DF2, so their agreement shows little, and RPBE has no dispersion, so it binds large fragments too weakly. A star marks what is adsorbed. Each fragment is alone in its cell on a clean face, where a film that grows is crowded and rough. Energies are electronic, with no zero-point energy unless they say so. The slab is W64, with its lowest 32 atoms held, in a cell of 1.14 nm² by 22.5 Å, with a dipole correction. Its k-mesh is 3×3 for structures and 3×3 for energies, which are extrapolated from a Gaussian smearing of 0.2 eV. Each energy had a search for lower electronic states. rev-vdW-DF2's also tested for a magnet, and the other methods have spin only where it found one. Free molecules and solids were relaxed in rev-vdW-DF2 too, in cells and meshes of their own, and each method has one cutoff for them and the slab. Atoms count as bonded within 1.22 times the sum of their covalent radii plus 0.1 Å, and hollows of different stacking aren't told apart. Wavenumbers are with the slab held still, so by the reduced mass the stretch of a bond to one of its atoms is too low, by up to about half where that atom is much the lighter.", "search": "The learned potential PET-MAD relaxed 32 starts, which were made by docking it at random sites. It then tried 16 changes to the lowest. Another learned potential relaxed 96 more starts. DFT relaxed 4 of the proposed structures.", "known_errors": ["Against 9 binding energies of H, O and small molecules on Ru, Rh and Ir, derived from measurements, the mean absolute error was 0.33 eV (29% of the mean size) in rev-vdW-DF2, 0.49 (43%) in r²SCAN+rVV10, 0.33 (29%) in optB88-vdW and 0.29 (25%) in RPBE. In rev-vdW-DF2, all of them were too strong. RPBE's error is mostly that of NH₃ and two alkanes, which it binds too weakly or not at all. In rev-vdW-DF2, 7 differences between them of over 0.2 eV (0.61 on average) were 25% off, and 100% had the right sign. So rev-vdW-DF2 missed our pass mark (0.2 eV and 25%, with differences under 50% off and 85% right in sign). Trends between faces are barely tested. No measured case had a halogen, a precursor or a large ligand, or was on Mo or a compound.", "A random 75 early fragments were searched again, about three times as hard and from another seed. In rev-vdW-DF2 that found a state over 0.1 eV lower (3% of a mean formation energy) in 6 of them, by at most 0.8 eV. The larger ones among them had had about 50 to 65 starts on PET-MAD, where later ones have 112."], "first_starts_that_became_something_else_on_PET-MAD": {"2 H* + Si*": 9, "SiH* + H*": 2}, "formation_energy_eV": {"reaction": "SiH4(g) → SiH2* + H2(g)", "rev-vdW-DF2": -1.97, "r²SCAN+rVV10": -2.27, "optB88-vdW": -1.79, "RPBE": -1.59, "range": "0.68 eV, 36% of their mean size (0.48 eV without RPBE)", "signs": "agree"}, "in_rev-vdW-DF2": {"bonded": "Si to 4 W; H to 1 W", "bonds_to_the_slab_Å": {"Si1–W(s)": [2.47, 2.49, 2.88, 2.88], "H3–W(s)": [1.83]}, "own_bonds_Å": {"Si1–H2": 1.5, "Si1–H3": 1.74}, "bader_charge_e": -0.42, "bader_charges_e": {"Si1": 0.7, "H2": -0.61, "H3": -0.51}, "work_function_eV": {"clean": 5.02, "with_it": 4.9}, "d_band_centre_of_the_bonded_atoms_when_clean_eV": 0.0, "largest_move_of_a_slab_atom_Å": 0.07, "wavenumbers_cm-1": "50 244 314 345 444 588 972 1606 2124", "poses_and_their_eV_above_it_on_the_structures_mesh": [["Si to 4 W; H to 1 W", 0.0], ["Si to 4 W; H to 1 W", 0.05], ["Si to 3 W; H to 1 W (×2)", 0.3], ["Si to 3 W; H to 1 W (×2)", 0.41]], "structure_Å": "Si1 0.00 0.00 1.88; H2 0.01 0.01 3.37; H3 -1.01 -1.42 1.86; W(s) -0.96 -1.37 0.04; W(s) -1.83 1.28 0.06; W(s) 1.82 -1.30 0.06; W(s) 0.94 1.32 0.01"}, "run_times": ["a search for a fragment's poses with the learned potential PET-MAD (67 atoms): 93 s on 16 vCPUs (Intel Xeon).", "relaxations with a learned potential, and not DFT (67 atoms): 10 s on one shared H100.", "rev-vdW-DF2 relaxation of a slab, 5 runs (64 to 67 atoms): 78 to 441 s each on 16 vCPUs (AMD EPYC, Intel Xeon).", "rev-vdW-DF2 single point on a slab, with a search for lower electronic states, 3 runs (64 to 67 atoms): 35 to 375 s each on 16 vCPUs (AMD EPYC, Intel Xeon).", "r²SCAN+rVV10 single point on a slab, with a search for lower electronic states, 2 runs (64 to 67 atoms): 141 to 196 s each on 16 vCPUs (AMD EPYC, Intel Xeon).", "optB88-vdW single point on a slab, with a search for lower electronic states, 2 runs (64 to 67 atoms): 46 to 75 s each on 16 vCPUs (AMD EPYC).", "RPBE single point on a slab, with a search for lower electronic states, 2 runs (64 to 67 atoms): 36 to 45 s each on 16 vCPUs (AMD EPYC, Intel Xeon).", "rev-vdW-DF2 force constants of an adsorbate by finite differences in the DFT code (67 atoms): 463 s on 16 vCPUs (AMD EPYC)."]}